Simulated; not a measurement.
{"property": "XPS core-level shifts at a defect", "host": "β-Ga₂O₃", "formula": "Ga2O3", "space_group": "C2/m", "defect": "C on a site of O next to an interstitial Ga", "symbol": "C_O–Ga_i(+3)", "charge": 3, "series": ["Core-level shifts of C in β-Ga₂O₃", "Core-level shifts of the host's atoms around a guest on a site of O next to an interstitial Ga in β-Ga₂O₃"], "method": "Every value is calculated by DFT, and not measured, in the plane-wave PAW program VASP 6.6.1. The cell has 170 sites, on a lattice from r²SCAN in our DFT code, with one mean-value k-point, a cutoff of 410 eV, a finer grid for the density than usual and the PAW files C, Ga_d_GW and O. The start is the lowest state of this charge in an earlier search of many sites, shapes and spins, in r²SCAN and HSE06. Its relaxation is in the meta-GGA r²SCAN, as a closed shell. That state's bonds, charges and core levels are used to choose at most three atoms, within 5.5 Å of the defect. On that structure, r²SCAN, the screened hybrid HSE06 and the GGA PBEsol give each one's binding energy as the difference of two total energies (ΔSCF), without and with a whole core hole. Its electron leaves the cell, the valence electrons relax, and the atoms and the other core electrons are held. The hole has no spin, and there is no spin–orbit coupling. Such an energy holds a constant of the PAW file, so only its shift is given, from a reference in the same supercell. Our own code aligns each cell with the perfect one by its far atoms' core levels, and takes out the potential of a charged defect's images, as Kumagai and Oba's point charges (Phys. Rev. B 89, 195205) in the crystal's calculated static permittivity. Bader charges are from critic2, with the smooth valence density summed in the whole density's basins, so they can differ from all-electron ones. The warm-ups start from neutral atoms' density, which in a charged cell draws a harmless warning from VASP's mixer (BRMIX).", "definitions": "A positive shift is to a higher binding energy. It's that between two peaks of one sample, with one Fermi level, in the limit of few defects. A defect that moves the Fermi level also moves all the peaks together, which isn't counted. A charged defect's own potential is counted, with no screening by free carriers or by a nearby defect of the other sign. The initial-state part is from the Kohn–Sham core level in the ground state, and the screening part is the rest, which is negative where the electrons screen the hole better than at the reference. The final state is the one that an SCF with a closed shell reached, and there are no satellites, widths or intensities. Few atoms lie beside a dilute defect, so a shift doesn't show that its peak could be seen. A small v is a vacancy.", "lab_check": "This method missed its lab check, whose mark was a mean miss of 25%. On 36 shifts of a host's atom with one or two known bonds changed, r²SCAN's mean miss was 0.63 eV, or 56% of the measured shifts' mean size (59% in HSE06 and 52% in PBEsol). Of the 34 that were measured at 0.3 eV or more, it gave 33 the right sign and 1 almost no shift, but it gave the smaller shift of Si–H in silicon the wrong sign. All are lines of O, C, Si, Ge or As, so no metal's line was checked, and none was measured at a lone defect in a bulk crystal. They are of the same bond at a surface, at an interface or in a film, where its strain, screening and charge differ. Our shift was too large in 13 of the 14 where our defect was charged (mostly O–H), and too small in 15 of the 22 where it was neutral. On 6 shifts between two forms of a guest, mostly in heavily doped or implanted samples, r²SCAN's mean miss was 2.55 eV (89%), with every sign right. Most of that miss is from two shifts in SiO₂ between forms of opposite charge, which it made about 2.5 times too large.", "known_error": "In our tests in r²SCAN, a cell about twice as large moved 35 shifts at 16 charged defects by a mean 0.02 eV (1.5% of their mean size) and at most 0.08, and 12 shifts at 6 neutral ones by a mean 0.04 eV (6%) and at most 0.15, at a deep defect in silicon. A cutoff of 600 eV with harder PAW files for the light elements moved 20 shifts by a mean 0.01 eV (0.7%). Like atoms' core levels in the perfect cells differ by up to 0.04 eV, and mostly by under 0.01, so a shift of under 0.1 eV means little. Searching 61 defects again, with three times the random moves, found a lower state at 7 of their 183 stable charges (4%).", "lines": [{"line": "C 1s", "atom": "C2", "which": "the defect's own C", "neighbours_in_r²SCAN": "1 O at 1.56 Å and 3 Ga at 1.91 to 2.01 Å", "Bader_charge_in_r²SCAN_e": -0.72, "against": "the line of C_i(+4) in the same crystal", "note": "With the hole in the reference the lowest empty level lies only 0.03 eV in r²SCAN above the highest filled one, at this k-point, and the far atoms feel only part of the charge that they do of a hole in the perfect crystal (50% in r²SCAN). So some charge may have fallen towards that hole, or another final state may lie close by, and this shift is less sure.", "shift_eV": {"r²SCAN": -7.29, "HSE06": -7.74}, "no_value": {"PBEsol": "Its reference gave no value. With the core hole, the far atoms feel about half of the usual charge or less, by a rough test of ours. So unless a filled defect level is only polarised, the valence band may have given the defect much of an electron, leaving a hole spread over the cell, whose energy this cell can't give."}, "agreement_between_methods": "The two methods agree on the sign. They span 0.45 eV, or 6% of their mean size.", "parts_in_r²SCAN_eV": {"initial_state": -6.29, "screening": -1.0}, "alignment_and_images_included_in_r²SCAN_eV": -0.25, "reference_sites_in_r²SCAN": [{"neighbours": "3 O at 1.29 to 1.30 Å", "Bader_charge_e": 2.3}]}, {"line": "Ga 2p", "atom": "Ga1", "which": "part of the defect itself, on no site of Ga's own or sharing one", "neighbours_in_r²SCAN": "3 O at 1.80 to 2.00 Å and 1 C at 1.91 Å", "Bader_charge_in_r²SCAN_e": 1.63, "against": "the mean line of Ga's sites in the perfect crystal", "shift_eV": {"r²SCAN": 1.03, "HSE06": 1.02, "PBEsol": 0.99}, "agreement_between_methods": "The three methods agree on the sign. They span 0.04 eV, or 4% of their mean size.", "parts_in_r²SCAN_eV": {"initial_state": 1.43, "screening": -0.4}, "alignment_and_images_included_in_r²SCAN_eV": 0.97, "reference_sites_in_r²SCAN": [{"share": 0.5, "neighbours": "4 O at 1.84 to 1.87 Å", "Bader_charge_e": 1.91, "shift_from_the_mean_eV": 0.04}, {"share": 0.5, "neighbours": "6 O at 1.94 to 2.08 Å", "Bader_charge_e": 2.0, "shift_from_the_mean_eV": -0.04}]}, {"line": "O 1s", "atom": "O4", "which": "the O whose bonds the defect changes most, or one of several such, which is on or near a site of its own, 1.6 Å from the nearest part of the defect", "neighbours_in_r²SCAN": "1 C at 1.56 Å and 3 Ga at 1.98 to 2.17 Å", "Bader_charge_in_r²SCAN_e": -1.16, "against": "the line of O on the same kind of site in the perfect crystal", "shift_eV": {"r²SCAN": 2.66, "HSE06": 2.69, "PBEsol": 2.65}, "shift_from_the_mean_line_of_all_its_sites_eV": {"r²SCAN": 2.78, "HSE06": 2.82, "PBEsol": 2.76}, "agreement_between_methods": "The three methods agree on the sign. They span 0.04 eV, or 2% of their mean size.", "parts_in_r²SCAN_eV": {"initial_state": 3.11, "screening": -0.45}, "alignment_and_images_included_in_r²SCAN_eV": 0.93, "reference_sites_in_r²SCAN": [{"share": 0.33, "neighbours": "4 Ga at 1.87 to 2.08 Å", "Bader_charge_e": -1.31, "shift_from_the_mean_eV": 0.1}, {"is_this_atom's": true, "share": 0.33, "neighbours": "3 Ga at 1.84 to 1.94 Å", "Bader_charge_e": -1.3, "shift_from_the_mean_eV": 0.12}, {"share": 0.33, "neighbours": "3 Ga at 1.84 to 1.94 Å", "Bader_charge_e": -1.3, "shift_from_the_mean_eV": -0.22}]}], "structure_in_r²SCAN": {"shape": "One Ga lies between the sites, with 3 O at 1.80 to 2.00 Å and 1 C at 1.91 Å. One C lies 0.63 Å from a 3-fold site of O, with 1 O at 1.56 Å and 3 Ga at 1.91 to 2.01 Å. One Ga lies between the sites, with 4 O at 1.82 to 1.87 Å and 1 Ga at 2.57 Å. A 4-fold site of Ga is empty, 1.00 Å from the Ga, 2.07 Å from the C and 1.79 Å from the Ga. The empty site of Ga is of kind 1 of 2, which has 4 O at 1.84 to 1.87 Å in the perfect crystal. The site of O that holds C is of kind 2 of 3, which has 3 Ga at 1.84 to 1.94 Å in the perfect crystal.", "largest_force_eV_per_Å": 0.03, "triplet_above_the_closed_shell_at_this_structure_and_k_point_eV": 2.83, "nearest_and_most_shifted_atoms": {"columns": "atom, x, y and z (Å from the defect's middle), Bader charge (e), and initial-state shift (eV; C 1s, Ga 2p and O 1s) from its own site in the perfect crystal, or for one of the defect's own atoms from its reference", "rows": ["Ga1 0.924 -0.387 -0.236 +1.63 +1.43", "C2 0.915 1.171 0.860 -0.72 -6.29", "Ga3 -1.779 -0.380 -0.569 +1.84 +1.88", "O4 0.523 1.092 2.368 -1.16 +3.11", "O5 -0.357 -0.425 -1.705 -1.28 +2.48", "O6 1.031 -2.100 0.298 -1.29 +0.72", "O7 -1.663 -0.402 1.265 -1.29 +1.24", "O8 -2.926 1.074 -0.683 -1.30 +1.70", "O9 -2.905 -1.868 -0.687 -1.30 +1.69", "Ga10 -0.031 2.629 0.013 +1.72 +0.57", "O11 2.891 -0.417 -0.599 -1.30 +1.53", "Ga12 2.909 1.265 0.670 +1.82 +0.74", "Ga13 -3.727 -0.411 1.109 +1.92 +1.88", "O14 2.776 2.783 2.056 -1.30 +0.66", "Ga15 2.950 -2.056 0.629 +1.99 +0.77", "O16 2.777 -0.542 1.997 -1.30 +0.52"]}, "references": {"C_i(+4)": "One C lies between the sites, with 3 O at 1.29 to 1.30 Å. Of the host's other atoms, these have drawn apart: Ga–O from 1.94 to 2.81 Å and Ga–O from 1.94 to 2.80 Å."}, "primitive_cell_Å": ["0.0000 3.0398 0.0000", "-1.3888 0.0000 5.6410", "6.1283 -1.5199 0.0022"], "supercell_matrix": [[-2, -2, -1], [-4, 1, 0], [1, -1, -2]], "nearest_image_Å": 12.6}, "run_times": ["r²SCAN relaxation in VASP, with core levels and a triplet's single point, 2 runs (171 atoms): 1,992 to 2,735 s each on 16 vCPUs (AMD EPYC, Intel Xeon).", "r²SCAN relaxation of the perfect cell in VASP, with core levels (170 atoms): 1,010 s on 16 vCPUs (AMD EPYC).", "r²SCAN single point in VASP, and its Bader charges in critic2, 3 runs (170 to 171 atoms): 614 to 634 s each on 16 vCPUs (AMD EPYC).", "r²SCAN single points without a core hole and with each, in VASP, from a semilocal warm-up, 4 runs (170 to 171 atoms): 1,488 to 2,394 s each on 16 vCPUs (AMD EPYC).", "HSE06 single point without a core hole, in VASP, from a semilocal warm-up, 3 runs (170 to 171 atoms): 1,818 to 5,033 s each on 16 vCPUs (AMD EPYC, Intel Xeon).", "HSE06 single point with a core hole, in VASP, from a semilocal warm-up, 9 runs (170 to 171 atoms): 2,048 to 4,410 s each on 16 vCPUs (AMD EPYC, Intel Xeon).", "PBEsol single points without a core hole and with each, in VASP, from a semilocal warm-up, 4 runs (170 to 171 atoms): 679 to 1,318 s each on 16 vCPUs (AMD EPYC, Intel Xeon).", "PBEsol single point without a core hole, in VASP, from a semilocal warm-up (170 atoms): 371 s on 16 vCPUs (AMD EPYC)."]}